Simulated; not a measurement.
{"series": "on bare TiN(100): TiCl₄ loses one Cl after another, the first as it arrives from the gas", "what_changes": "the number of ligands already lost", "about": "These values are gathered from the members' own records, and the series may have further members that aren't given here. A pair of members is compared in the methods that have both. The methods disagree on it if two put it in opposite orders, each by more than any stated margin, and it's otherwise too close to tell if one is within that margin. Signs are counted likewise. A percentage is null where the mean size is within the margin. Agreement between methods doesn't show that they're right.", "quantities": [{"quantity": "the barrier from the lowest earlier minimum on the surface to the saddle, in eV", "methods_and_checks": [{"for": ["0"], "about": "Plane-wave PAW DFT on slabs in the DFT code, with no zero-point terms. A learned potential proposed the structures, r²SCAN+rVV10 converged them, and any other method is a single point on those. This sort of step missed our check against measurements. Against 10 barriers from the gas to the dissociation of H₂, CH₄ and NH₃ on elemental metals, derived from experiments, r²SCAN+rVV10 was off by 0.34 eV on average (55% of their mean size), and too low in 9. Of 24 differences over 0.3 eV between those cases, r²SCAN+rVV10 had the right sign in 24, and was off by 0.26 eV (35%) on average. Most of the references are for a rigid face, where ours relaxes. That of H₂ on Ru is on the way in from the gas, where ours is a later saddle. No precursor was checked. RPBE has no dispersion term, so can put a state that dispersion binds, as it does a large adsorbed molecule, far too high. The methods' agreement is therefore also counted without it."}, {"for": ["1"], "about": "Plane-wave PAW DFT on slabs in the DFT code, with no zero-point terms. A learned potential proposed the structures, r²SCAN+rVV10 converged them, and any other method is a single point on those. This sort of step hasn't been checked against measurements. Where 17 of our saddles' energies from the gas were set against experiments, mostly for small molecules on silicon and metals, r²SCAN+rVV10 was off by 0.38 eV on average (70% of their mean size), and too low in 16. On the same structures the error was 0.30 eV (55%) in rev-vdW-DF2, 0.28 eV (51%) in RPBE. RPBE has no dispersion term, so can put a state that dispersion binds, as it does a large adsorbed molecule, far too high. The methods' agreement is therefore also counted without it."}], "members": [{"member": "0", "note": "Its own record lists a doubt.", "r²SCAN+rVV10": 1.26, "rev-vdW-DF2": 1.22, "RPBE": 1.14}, {"member": "1", "r²SCAN+rVV10": 1.06, "rev-vdW-DF2": 1.1, "RPBE": 1.09}], "agreement": {"margin": 0.03, "all methods but RPBE": {"on_each_member's_sign": {"agree": 2, "disagree": 0}, "on_each_pair's_order": {"agree": 1, "disagree": 0}}, "all methods": {"on_each_member's_sign": {"agree": 2, "disagree": 0}, "on_each_pair's_order": {"agree": 1, "disagree": 0}}, "rev-vdW-DF2 against r²SCAN+rVV10": {"on_each_member's_sign": {"agree": 2, "disagree": 0}, "on_each_pair's_order": {"agree": 1, "disagree": 0}, "mean_difference": 0.0, "mean_absolute_difference_as_percent_of_the_mean_size": 3.4, "mean_absolute_difference_in_changes_between_members_as_percent_of_their_mean_size": 40.0}, "RPBE against r²SCAN+rVV10": {"on_each_member's_sign": {"agree": 2, "disagree": 0}, "on_each_pair's_order": {"agree": 1, "disagree": 0}, "mean_difference": -0.045, "mean_absolute_difference_as_percent_of_the_mean_size": 6.5, "mean_absolute_difference_in_changes_between_members_as_percent_of_their_mean_size": 75.0}}}, {"quantity": "the largest rise on the whole way from the reactants to the products, any desorption included, in eV", "methods_and_checks": [{"for": ["0"], "about": "Plane-wave PAW DFT on slabs in the DFT code, with no zero-point terms. A learned potential proposed the structures, r²SCAN+rVV10 converged them, and any other method is a single point on those. This sort of step missed our check against measurements. Against 10 barriers from the gas to the dissociation of H₂, CH₄ and NH₃ on elemental metals, derived from experiments, r²SCAN+rVV10 was off by 0.34 eV on average (55% of their mean size), and too low in 9. Of 24 differences over 0.3 eV between those cases, r²SCAN+rVV10 had the right sign in 24, and was off by 0.26 eV (35%) on average. Most of the references are for a rigid face, where ours relaxes. That of H₂ on Ru is on the way in from the gas, where ours is a later saddle. No precursor was checked. RPBE has no dispersion term, so can put a state that dispersion binds, as it does a large adsorbed molecule, far too high. The methods' agreement is therefore also counted without it."}, {"for": ["1"], "about": "Plane-wave PAW DFT on slabs in the DFT code, with no zero-point terms. A learned potential proposed the structures, r²SCAN+rVV10 converged them, and any other method is a single point on those. This sort of step hasn't been checked against measurements. Where 17 of our saddles' energies from the gas were set against experiments, mostly for small molecules on silicon and metals, r²SCAN+rVV10 was off by 0.38 eV on average (70% of their mean size), and too low in 16. On the same structures the error was 0.30 eV (55%) in rev-vdW-DF2, 0.28 eV (51%) in RPBE. RPBE has no dispersion term, so can put a state that dispersion binds, as it does a large adsorbed molecule, far too high. The methods' agreement is therefore also counted without it."}], "members": [{"member": "0", "note": "Its own record lists a doubt.", "r²SCAN+rVV10": 1.26, "rev-vdW-DF2": 1.22, "RPBE": 1.14}, {"member": "1", "r²SCAN+rVV10": 1.06, "rev-vdW-DF2": 1.1, "RPBE": 1.09}], "agreement": {"margin": 0.03, "all methods but RPBE": {"on_each_member's_sign": {"agree": 2, "disagree": 0}, "on_each_pair's_order": {"agree": 1, "disagree": 0}}, "all methods": {"on_each_member's_sign": {"agree": 2, "disagree": 0}, "on_each_pair's_order": {"agree": 1, "disagree": 0}}, "rev-vdW-DF2 against r²SCAN+rVV10": {"on_each_member's_sign": {"agree": 2, "disagree": 0}, "on_each_pair's_order": {"agree": 1, "disagree": 0}, "mean_difference": 0.0, "mean_absolute_difference_as_percent_of_the_mean_size": 3.4, "mean_absolute_difference_in_changes_between_members_as_percent_of_their_mean_size": 40.0}, "RPBE against r²SCAN+rVV10": {"on_each_member's_sign": {"agree": 2, "disagree": 0}, "on_each_pair's_order": {"agree": 1, "disagree": 0}, "mean_difference": -0.045, "mean_absolute_difference_as_percent_of_the_mean_size": 6.5, "mean_absolute_difference_in_changes_between_members_as_percent_of_their_mean_size": 75.0}}}, {"quantity": "the reaction energy, in eV", "methods_and_checks": [{"for": ["0"], "about": "Plane-wave PAW DFT on slabs in the DFT code, with no zero-point terms. A learned potential proposed the structures, r²SCAN+rVV10 converged them, and any other method is a single point on those. This sort of step missed our check against measurements. Against 10 barriers from the gas to the dissociation of H₂, CH₄ and NH₃ on elemental metals, derived from experiments, r²SCAN+rVV10 was off by 0.34 eV on average (55% of their mean size), and too low in 9. Of 24 differences over 0.3 eV between those cases, r²SCAN+rVV10 had the right sign in 24, and was off by 0.26 eV (35%) on average. Most of the references are for a rigid face, where ours relaxes. That of H₂ on Ru is on the way in from the gas, where ours is a later saddle. No precursor was checked. RPBE has no dispersion term, so can put a state that dispersion binds, as it does a large adsorbed molecule, far too high. The methods' agreement is therefore also counted without it."}, {"for": ["1"], "about": "Plane-wave PAW DFT on slabs in the DFT code, with no zero-point terms. A learned potential proposed the structures, r²SCAN+rVV10 converged them, and any other method is a single point on those. This sort of step hasn't been checked against measurements. Where 17 of our saddles' energies from the gas were set against experiments, mostly for small molecules on silicon and metals, r²SCAN+rVV10 was off by 0.38 eV on average (70% of their mean size), and too low in 16. On the same structures the error was 0.30 eV (55%) in rev-vdW-DF2, 0.28 eV (51%) in RPBE. RPBE has no dispersion term, so can put a state that dispersion binds, as it does a large adsorbed molecule, far too high. The methods' agreement is therefore also counted without it."}], "members": [{"member": "0", "note": "Its own record lists a doubt.", "r²SCAN+rVV10": -3.33, "rev-vdW-DF2": -2.78, "RPBE": -1.19}, {"member": "1", "r²SCAN+rVV10": 0.71, "rev-vdW-DF2": 0.72, "RPBE": 0.64}], "agreement": {"margin": 0.03, "all methods but RPBE": {"on_each_member's_sign": {"agree": 2, "disagree": 0}, "on_each_pair's_order": {"agree": 1, "disagree": 0}}, "all methods": {"on_each_member's_sign": {"agree": 2, "disagree": 0}, "on_each_pair's_order": {"agree": 1, "disagree": 0}}, "rev-vdW-DF2 against r²SCAN+rVV10": {"on_each_member's_sign": {"agree": 2, "disagree": 0}, "on_each_pair's_order": {"agree": 1, "disagree": 0}, "mean_difference": 0.28, "mean_absolute_difference_as_percent_of_the_mean_size": 13.9, "mean_absolute_difference_in_changes_between_members_as_percent_of_their_mean_size": 13.4}, "RPBE against r²SCAN+rVV10": {"on_each_member's_sign": {"agree": 2, "disagree": 0}, "on_each_pair's_order": {"agree": 1, "disagree": 0}, "mean_difference": 1.04, "mean_absolute_difference_as_percent_of_the_mean_size": 54.7, "mean_absolute_difference_in_changes_between_members_as_percent_of_their_mean_size": 54.7}}}]}